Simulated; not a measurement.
{"reaction": "[Mo(OH)4]2 → 2 Mo(OH)4", "what": "Splitting the dimer of tetrahydroxomolybdenum, in the gas", "ligands": {"OH": "hydroxo"}, "about": "Each species is calculated as one uncharged molecule in vacuum, in its lowest form found, whatever its form in a real solid, liquid or vapour. Molecules are chosen to fill series, and some have never been made.", "series": ["Splitting the dimer of M(OH)4, in the gas", "Splitting the dimer of MoZ4, in the gas"], "method": {"program": "The DFT code, in Gaussian basis sets, with all electrons and scalar relativity (X2C).", "structures": "Shapes, conformers and spins were searched with the learned potential OrbMol-v2. The lowest few of each spin were then relaxed in PBE0-D3(BJ), which also gave the harmonic vibrations. That used x2c-TZVPPall on C and H, and the energies' basis on other atoms.", "energies": "Single points on those structures, each with a search for lower electronic states, in x2c-TZVPPall (quadruple zeta from K on) with added diffuse functions, and with no counterpoise correction. Open shells are unrestricted, and so is a singlet where that lowers it. Each species has the spin that is lowest in ωB97M-V, which is the main method. ωB97M(2) is a double hybrid. Its second-order term can fail badly for a partly filled d shell, above all in the first row.", "CCSD(T)": "On restricted Hartree–Fock orbitals, in x2c-TZVPPall, plus MP2's change on going to x2c-QZVPPall with added diffuse functions. Hf to Hg instead have cc-pwCVTZ-PP and cc-pwCVQZ-PP, with core potentials. The valence is correlated, with any shells just under it, and the rest is frozen. It isn't extrapolated to a complete basis.", "thermal_terms": "An ideal gas at 1 bar, of rigid rotors with PBE0-D3(BJ)'s unscaled harmonic vibrations. The entropy of modes under about 100 cm⁻¹ is damped by Grimme's formula. Only one conformer counts, so entropies and free energies of floppy molecules are rough. All the methods share these terms, and the spin–orbit shift.", "charges_and_bond_orders": "Intrinsic charges and spin populations come from the DFT code's own form of intrinsic atomic orbitals, and bond orders are Wiberg–Mayer indices in similar orbitals.", "spin_orbit_coupling": "Its shift is that of self-consistent two-component PBE0, in a triple-zeta basis with spin–orbit core potentials on heavy atoms. A light degenerate radical has its first-order lowering instead, and a free F, Cl or Br atom has its hydride's shift plus that lowering (an atom's from the DFT code's built-in PBE atom)."}, "check_against_measurements": "This reaction counts as unchecked, as the check had too few cases like it. On 20 measured enthalpies of splitting dimers (halides of Li, Na, K, Al, Ga, In, Sn and Fe, and Al2Me6), ωB97M-V is off by a mean of 5 kJ/mol (3.1%), and passes the marks that were set beforehand.", "check_of_the_search": "Of 139 random reactions that were searched again, with 2.5 times the effort and other random starts, 0 of 263 species and 2 of 32 saddles came out over 4 kJ/mol lower. The largest fall in a barrier was 41 kJ/mol (13%). The reaction enthalpies moved by a mean of 0.1 kJ/mol (0.04%). That leaves out 1 whose repeat hadn't ended.", "doubts": ["Some of these results are doubtful; see the notes after them."], "products_less_reactants": {"enthalpy_at_298_K_kJ_per_mol": {"ωB97M-V": 185.8, "PBE0-D3(BJ)": 175.9, "r²SCAN-D4": 177.9, "ωB97M(2)": 193.7, "CCSD(T)": 197.8}, "agreement": "The 5 values agree on its sign. They span 22 kJ/mol, or 12% of ωB97M-V's.", "its_parts_kJ_per_mol": {"ωB97M-V electronic energy": 196.1, "spin–orbit shift": -0.1, "PBE0-D3(BJ) zero-point energy": -13.7, "heating to 298 K": 3.4}, "PBE0-D3(BJ)_entropy_at_298_K_J_per_mol_K": 221, "ωB97M-V_Gibbs_energy_at_1_bar_kJ_per_mol": {"298 K": 120, "500 K": 75, "700 K": 32}, "D3(BJ)_dispersion's_part_of_PBE0's_value_kJ_per_mol": 18.6}, "ceilings_on_the_rate": {"method": "A rough ceiling, as no path was searched: the equilibrium constant, times the rate at which the two products would rejoin if every collision of hard spheres 5 Å across did so, and at most kT/h. A barrier to rejoining, a change of spin or the need to line up makes the real rate lower, perhaps by powers of ten. It's the forward rate alone, in the high-pressure limit, so a small molecule at a reactor's pressure can be far slower, and a surface far faster. The rates aren't checked against measurements, and an error of 10 kJ/mol changes one 8-fold at 300 °C. The methods share their entropies, whose error can be tenfold too, and isn't in the spread.", "200 °C": {"log10_of_the_rate_per_s": {"ωB97M-V": 0.4, "PBE0-D3(BJ)": 1.5, "r²SCAN-D4": 1.2, "ωB97M(2)": -0.5, "CCSD(T)": -1.0}, "spread_across_methods_in_powers_of_ten": 2.4, "in_ωB97M-V": {"set_by": "the products' parting", "ΔH_kJ_per_mol": 184, "log10_of_the_prefactor_of_exp(−ΔH/RT)_per_s": 20.7}}, "300 °C": {"log10_of_the_rate_per_s": {"ωB97M-V": 3.9, "PBE0-D3(BJ)": 4.8, "r²SCAN-D4": 4.6, "ωB97M(2)": 3.2, "CCSD(T)": 2.8}, "spread_across_methods_in_powers_of_ten": 2.0, "in_ωB97M-V": {"set_by": "the products' parting", "ΔH_kJ_per_mol": 183, "log10_of_the_prefactor_of_exp(−ΔH/RT)_per_s": 20.6}}, "400 °C": {"log10_of_the_rate_per_s": {"ωB97M-V": 6.3, "PBE0-D3(BJ)": 7.1, "r²SCAN-D4": 7.0, "ωB97M(2)": 5.7, "CCSD(T)": 5.4}, "spread_across_methods_in_powers_of_ten": 1.7, "in_ωB97M-V": {"set_by": "the products' parting", "ΔH_kJ_per_mol": 182, "log10_of_the_prefactor_of_exp(−ΔH/RT)_per_s": 20.5}}}, "species": [{"species": "[Mo(OH)4]2", "name": "tetrahydroxomolybdenum dimer", "formula": "H8Mo2O8", "spin": "quintet", "⟨S²⟩_in_ωB97M-V": 6.013, "spins_tried": ["singlet", "quintet"], "electronic_energies_of_other_low_spins_over_this_one_kJ_per_mol": {"broken-symmetry singlet (a mixture of spins, with ⟨S²⟩ = 2.01 in ωB97M-V)": {"ωB97M-V": 0.0, "PBE0-D3(BJ)": -0.7, "r²SCAN-D4": -0.9, "ωB97M(2)": -0.3}}, "starts_relaxed": {"by the learned potential": 86, "by DFT, until clearly higher": 8}, "in_PBE0-D3(BJ)": {"bonds_to_the_centre": [{"ligand": "OH", "count": 2, "binds": "bridging", "distances_Å": {"Mo–O": [1.978, 2.204]}, "sum_of_those_bonds'_orders": 0.92, "ligand's_intrinsic_charge_e": -0.41}, {"ligand": "OH", "count": 4, "distances_Å": {"Mo–O": 1.878}, "bond_order": 0.97, "relaxed_force_constant_N_per_m": 387, "ligand's_intrinsic_charge_e": -0.37}, {"ligand": "OH", "count": 2, "distances_Å": {"Mo–O": 1.948}, "bond_order": 0.82, "relaxed_force_constant_N_per_m": 315, "ligand's_intrinsic_charge_e": -0.47}], "angles_degrees": {"O–Mo–O": [74, 92, 93, 94, 118, 119, 122, 168]}, "distance_between_the_centres_Å": 3.346, "bond_order_between_the_centres": 0.02, "centre's_charge_e": {"intrinsic": 1.63, "Bader": 2.31}, "centre's_intrinsic_spin_population": 1.83, "dipole_moment_D": 0.03, "highest_filled_level_eV": -5.84, "orbital_gap_eV": 4.19, "zero_point_energy_kJ_per_mol": 291.8, "entropy_at_298_K_J_per_mol_K": 545, "strongest_harmonic_infrared_bands_[cm⁻¹,km/mol]": [[581, 328], [706, 308], [756, 229], [794, 229], [839, 262]], "atoms_Å": "Mo 0.000 0.000 0.000; O 1.792 0.831 -0.108; H 2.139 1.061 -0.973; O -1.417 0.962 0.771; H -1.992 1.354 0.104; O -0.253 -1.842 -0.293; H -0.052 -2.425 0.446; O -0.491 0.498 -1.818; H -0.728 -0.224 -2.403; Mo 2.767 0.439 1.829; O 0.962 -0.359 1.949; H 0.617 -0.597 2.813; O 4.149 -0.554 1.032; H 4.720 -0.966 1.691; O 3.072 2.272 2.130; H 2.878 2.863 1.396; O 3.268 -0.084 3.637; H 3.537 0.627 4.223"}}, {"species": "Mo(OH)4", "name": "tetrahydroxomolybdenum", "formula": "H4MoO4", "spin": "triplet", "⟨S²⟩_in_ωB97M-V": 2.007, "spins_tried": ["singlet", "triplet"], "electronic_energies_of_other_low_spins_over_this_one_kJ_per_mol": {"broken-symmetry singlet (a mixture of spins, with ⟨S²⟩ = 0.78 in ωB97M-V)": {"ωB97M-V": 25.7, "PBE0-D3(BJ)": 29.6, "r²SCAN-D4": 30.9, "ωB97M(2)": 23.5}}, "starts_relaxed": {"by the learned potential": 66, "by DFT, until clearly higher": 5}, "in_PBE0-D3(BJ)": {"bonds_to_the_centre": [{"ligand": "OH", "count": 3, "distances_Å": {"Mo–O": 1.884}, "bond_order": 0.93, "relaxed_force_constant_N_per_m": 385, "ligand's_intrinsic_charge_e": -0.39}, {"ligand": "OH", "count": 1, "distances_Å": {"Mo–O": 1.933}, "bond_order": 0.9, "relaxed_force_constant_N_per_m": 335, "ligand's_intrinsic_charge_e": -0.43}], "angles_degrees": {"O–Mo–O": [92, 101, 102, 116, 119]}, "centre's_charge_e": {"intrinsic": 1.64, "Bader": 2.27}, "centre's_intrinsic_spin_population": 1.83, "dipole_moment_D": 2.31, "highest_filled_level_eV": -5.82, "orbital_gap_eV": 4.33, "zero_point_energy_kJ_per_mol": 139.0, "entropy_at_298_K_J_per_mol_K": 383, "strongest_harmonic_infrared_bands_[cm⁻¹,km/mol]": [[418, 139], [462, 123], [690, 419], [723, 254], [3845, 120]], "atoms_Å": "Mo 0.000 0.000 0.000; O -1.526 -0.583 0.938; H -1.947 0.066 1.511; O -0.145 0.397 -1.839; H -0.266 1.305 -2.131; O -0.130 1.767 0.773; H 0.524 2.413 0.497; O 1.704 -0.550 0.593; H 2.234 0.027 1.149"}}], "notes_on_the_results": {"doubts": ["In ωB97M-V the broken-symmetry singlet (a mixture of spins, with ⟨S²⟩ = 2.01 in ωB97M-V) of [Mo(OH)4]2 is only 0 kJ/mol higher, which is too little to be sure of its spin."], "remarks": ["The dimer is bridged by 2 OH."]}, "run_times": ["search over shapes, conformers and spins, with the learned potential OrbMol-v2, 2 runs (9 to 18 atoms): 105 to 525 s each on 4 vCPUs (AMD EPYC).", "PBE0-D3(BJ) relaxations and vibrations, in the DFT code (18 atoms): 3,377 s on 32 vCPUs (AMD EPYC).", "single points in four functionals, with PBE0's charges and bond orders, in the DFT code, 2 runs (18 atoms): 479 to 1,276 s each on 8 vCPUs (AMD EPYC).", "PBE0-D3(BJ) relaxations and vibrations, in the DFT code (9 atoms): 1,041 s on 4 vCPUs (AMD EPYC).", "single points in four functionals, with PBE0's charges and bond orders, in the DFT code, 2 runs (9 atoms): 109 to 137 s each on 4 vCPUs (AMD EPYC).", "PBE0 single points without and with spin–orbit coupling, in the DFT code (18 atoms): 627 s on 8 vCPUs (AMD EPYC).", "CCSD(T) in a triple-zeta basis, and MP2 in a quadruple-zeta one, in the DFT code (18 atoms): 96 s on one H200.", "PBE0 single points without and with spin–orbit coupling, in the DFT code (9 atoms): 41 s on 4 vCPUs (AMD EPYC).", "CCSD(T) in a triple-zeta basis, and MP2 in a quadruple-zeta one, in the DFT code (9 atoms): 210 s on 16 vCPUs (AMD EPYC)."]}